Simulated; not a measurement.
{"formula": "Dy4B6O15", "space_group": "C2/c", "property": "lattice thermal conductivity", "of": {"temperature_K": 300}, "method": {"name": "the phonons' Boltzmann equation with three-phonon, four-phonon and isotope scattering, and wave-like tunnelling between branches, on forces from r²SCAN", "program": "Our DFT code, phono3py 4.13 and FourPhonon 1.3, with our own scripts for the force constants", "known_error": "In our test of r²SCAN near 300 K on 44 crystals that are bonded in three dimensions, it lay typically 13% above single crystals' measured values and 50% above polycrystals', and one in ten was off by a factor of 2."}, "notes": ["The conductivity is a mean over directions, for the perfect lattice as it is at 0 K, whether or not that survives to this temperature.", "The force constants were fitted to the forces in 70 randomly displaced supercells, with Born charges found by perturbation theory in our DFT code with r²SCAN.", "The strongest bonds set the cubic forces' share, which says little of a loosely held atom.", "The carriers' medians are weighted by the heat that each mode carries, and that of the free path needn't be the product of the other two. These medians follow whichever modes still carry the heat, so more scattering can raise them.", "Branches are counted from the lowest at each wavevector.", "The phonons' mesh has 90 wavevectors, and a listed mode's share of the heat is that of all its equivalent wavevectors together. The modes nearest Γ also stand for the longer waves that the mesh misses, so their shares, and those of the lowest frequencies, depend on the mesh.", "Tunnelling between branches is in the conductivity, and is left out of the shares of the heat and of the medians.", "The 4f levels of Dy, which scatter phonons and hold heat in a real crystal, are left out.", "An element's sites are numbered in the order in which the structure lists them.", "Wavevectors q are in the reciprocal axes of the conventional cell.", "Our tests of these vibrations against measurement had no crystal with a partly filled 4f shell in the core.", "The remaining notes are on the crystal's structure and ground state.", "The measured crystal that matches it was made under high pressure, and may be only metastable at normal pressure.", "Dy is calculated as trivalent, with its 4f electrons held in the core, so their moment and levels are left out. Its PAW file is pslibrary's, regenerated with an added f projector that was set by agreement with VASP.", "The gap in r²SCAN is usually too narrow, but the 4f levels that are left out, above all Pr's and Tb's, can really lie inside a wide gap, and make the real one narrower still."], "caution": "Some of these results are doubtful; see the notes after them.", "structure": {"cell": {"a": 11.663, "b": 4.363, "c": 18.766, "beta": 96.63}, "sites": [["Dy", "8f", 0.1335, 0.203, 0.0991], ["Dy", "8f", 0.137, 0.2127, 0.3039], ["B", "8f", 0.0676, 0.2712, 0.6945], ["B", "8f", 0.0968, 0.2948, 0.9126], ["B", "8f", 0.1693, 0.1906, 0.4745], ["O", "4e", 0, 0.8678, 0.25], ["O", "8f", 0.0139, 0.1757, 0.6213], ["O", "8f", 0.0647, 0.4025, 0.197], ["O", "8f", 0.0846, 0.3729, 0.4302], ["O", "8f", 0.1282, 0.121, 0.9788], ["O", "8f", 0.1809, 0.1319, 0.7037], ["O", "8f", 0.1797, 0.2623, 0.8611], ["O", "8f", 0.2095, 0.2957, 0.5496]], "relaxed_in": "r²SCAN", "starting_structure": "a measured one from the Crystallography Open Database"}, "values": {"conductivity_W_per_m_K": 4.1, "conductivity_by_axis_W_per_m_K": null, "principal_conductivities_W_per_m_K": null, "isotopically_pure_conductivity_W_per_m_K": 4.1, "conductivity_in_100_nm_grains_W_per_m_K": 3.1, "frequency_below_which_heat_is_carried_in_100_nm_grains_cm-1": {"50%": 70, "90%": 425}, "percent_of_heat_by_the_lowest_three_branches_in_100_nm_grains": 43, "lattice_thermal_diffusivity_mm2_per_s": 1.6, "isochoric_heat_capacity_MJ_per_m3_K": 2.57, "heat_carriers": {"median_free_path_nm": 33, "median_speed_km_per_s": 2.9, "median_lifetime_ps": 12, "percent_of_heat_capacity_that_carries_half_the_heat": 0.7}, "frequency_below_which_heat_is_carried_cm-1": {"50%": 63, "90%": 299}, "percent_of_heat_by_frequency_cm-1": {"0 to 100": 77, "100 to 200": 9, "200 to 300": 4, "300 to 400": 2, "400 to 500": 2, "500 to 600": 2, "over 600": 4}, "percent_of_heat_by_branch": {"1": 21, "2": 22, "3": 9, "4": 11, "5": 8, "6": 3, "7 to 150": 27}, "modes_that_carry_the_most_heat": [{"branch": 1, "at": "q = (0, 0, 1/3)", "equivalent_wavevectors": 2, "frequency_cm-1": 21, "speed_km_per_s": 3.6, "lifetime_ps": 82, "percent_of_heat": 4.9}, {"branch": 5, "at": "q = (1/3, 0, −1/3)", "equivalent_wavevectors": 2, "frequency_cm-1": 70, "speed_km_per_s": 5.5, "lifetime_ps": 17, "percent_of_heat": 4.3}, {"branch": 2, "at": "q = (1/3, 0, 0)", "equivalent_wavevectors": 2, "frequency_cm-1": 36, "speed_km_per_s": 3.8, "lifetime_ps": 32, "percent_of_heat": 4.1}, {"branch": 2, "at": "q = (0, 1/5, 1/3)", "equivalent_wavevectors": 4, "frequency_cm-1": 61, "speed_km_per_s": 3.0, "lifetime_ps": 13, "percent_of_heat": 3.2}, {"branch": 2, "at": "q = (0, 0, 1/3)", "equivalent_wavevectors": 2, "frequency_cm-1": 23, "speed_km_per_s": 3.8, "lifetime_ps": 45, "percent_of_heat": 3.0}, {"branch": 1, "at": "q = (0, 1/5, 1/3)", "equivalent_wavevectors": 4, "frequency_cm-1": 53, "speed_km_per_s": 2.9, "lifetime_ps": 13, "percent_of_heat": 2.9}, {"branch": 3, "at": "q = (0, 0, 1/3)", "equivalent_wavevectors": 2, "frequency_cm-1": 35, "speed_km_per_s": 4.7, "lifetime_ps": 29, "percent_of_heat": 2.9}, {"branch": 4, "at": "q = (1/3, 0, 0)", "equivalent_wavevectors": 2, "frequency_cm-1": 62, "speed_km_per_s": 4.7, "lifetime_ps": 14, "percent_of_heat": 2.7}], "heat_capacity_weighted_anharmonic_linewidth_percent_of_frequency": 1.6, "cubic_forces_at_classical_thermal_displacements_percent_of_harmonic": 11, "four_phonon_percent_of_heat_carrying_phonons_scattering": 5, "tunnelling_percent_of_conductivity": 14}, "ground_state": {"method": "r²SCAN", "program": "our DFT code", "energy_above_hull_meV_per_atom": 30, "magnetic_order_without_4f_moments": "none"}, "notes_on_the_results": {"notes": ["The direction of the lowest principal value lies 36° from c.", "The values by direction aren't settled, since the mesh of phonons is too coarse for them.", "The conductivity would be 5% higher without four-phonon scattering, and 1% higher in the relaxation-time approximation.", "Our own correction for the longest sound waves, which phono3py's mesh samples poorly, gives 12% of the conductivity.", "The grains' walls are taken to scatter every phonon. The conductivity in grains includes 0.57 W/(m K) of tunnelling, which was calculated again with the walls' scattering added to the modes' widths.", "Tunnelling isn't calculated again for the mean values without four-phonon scattering and with one isotope of each element, but is held at 0.56 W/(m K).", "By the fitted force constants, the lowest optical mode at Γ is 54 cm⁻¹, moving the atoms mostly along a, with 85% of its kinetic energy on Dy (52% on Dy2 and 33% on Dy1) and 12% on O; and the lowest mode of the waves that double the cell, at q = (0, 0, 1/2), is 32 cm⁻¹, moving the atoms mostly along a, with 71% of its kinetic energy on Dy (37% on Dy2 and 34% on Dy1) and 23% on O. Under 40 cm⁻¹ the fit can be off by tens of cm⁻¹, and can hide a weak instability. A mode can be low because its atoms are heavy, so these shares needn't show which atom is held most loosely.", "A separate calculation of its harmonic spectrum, by frozen waves, found no imaginary mode at its own wavevectors."]}, "run_times": {"this_property": ["Drawing of randomly displaced supercells: 9 s on 4 vCPUs (Intel Xeon).", "Our DFT code, r²SCAN single point, 74 runs: from 9 s (150 atoms, 2 k-points) to 74 s (250 atoms, 3 k-points) on 16 vCPUs, summing to 32 min.", "Our DFT code, r²SCAN DFPT permittivity and Born charges with their ground state (50 atoms, 24 k-points): 3.5 min on 16 vCPUs (Intel Xeon).", "phono3py and FourPhonon, phonon Boltzmann transport with three-phonon scattering and randomly sampled four-phonon processes, after a fit of force constants to given forces (50 atoms, 90 three-phonon q-points): 23 min on 16 vCPUs (Intel Xeon).", "Together these used 16 vCPU-hours."]}}